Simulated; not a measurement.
{"formula": "Ni3IrTe8", "space_group": "C2/m", "property": "electric field gradients and quadrupole couplings", "method": {"name": "r²SCAN+rVV10", "program": "our DFT code", "known_error": "These runs use's own PAW data, which differ from the ground state's."}, "notes": ["The gradients are for atoms at rest. Vzz is the tensor's principal value of largest size. A coupling is the size of eQVzz/h, for the isotope's tabulated quadrupole moment Q (Stone, IAEA, INDC(NDS)-0833, 2021). A site's number counts its element's sites in the structure's order.", "Spin–orbit coupling is left out, which can move the gradients at and beside Ir and Te. In our tests it moved some heavy elements' by next to nothing, and Bi's in Bi₂Se₃ by over half."], "structure": {"cell": {"a": 10.622, "b": 7.783, "c": 8.548, "beta": 127.95}, "sites": [["Ni", "2a", 0, 0, 0], ["Ni", "4f", 0.25, 0.25, 0.5], ["Ir", "2b", 0, 0.5, 0], ["Te", "4i", 0.0487, 0, 0.3346], ["Te", "4i", 0.4499, 0, 0.6584], ["Te", "8j", 0.2084, 0.246, 0.1655]], "relaxed_in": "r²SCAN+rVV10", "starting_structure": "a calculated one from the Alexandria database"}, "values": {"sites": {"Ni1": {"Vzz_1e21_V_per_m2": 1.56, "asymmetry": 0.15, "isotope": "61Ni", "quadrupole_coupling_size_MHz": 6.1, "highest_NQR_line_MHz": 3.06}, "Ni2": {"Vzz_1e21_V_per_m2": 1.14, "asymmetry": 0.68, "isotope": "61Ni", "quadrupole_coupling_size_MHz": 4.47, "highest_NQR_line_MHz": 2.4}, "Ir": {"Vzz_1e21_V_per_m2": 9.36, "asymmetry": 0.19, "Vzz_axis": "at 66° to its shortest bond (to Te)", "isotope": "191Ir", "quadrupole_coupling_size_MHz": 185, "highest_NQR_line_MHz": 92.9}, "Te1": {"Vzz_1e21_V_per_m2": 8.45, "asymmetry": 0.33}, "Te2": {"Vzz_1e21_V_per_m2": 14.1, "asymmetry": 0.25}, "Te3": {"Vzz_1e21_V_per_m2": 13.5, "asymmetry": 0.54}}}, "ground_state": {"method": "r²SCAN+rVV10", "program": "our DFT code", "energy_above_hull_meV_per_atom": 5, "magnetic_order": "none"}, "notes_on_the_results": {"notes": ["By Löwdin's projections in our DFT code, Ir's d orbitals hold 8.15 electrons, and dxy + dx²−y² − (dxz + dyz)/2 − dz² is 0.00, with z along the axis of Vzz. These counts move charge from anions to cations, so they compare only between sites with like neighbours, and to about 0.03 electron. A positive imbalance makes Vzz more positive, but uneven p orbitals, which aren't counted, often outweigh it.", "The gradient at Ir is less sure than the known error says.", "The gradient at Ni1 and Ni2 is less sure than the known error says. In our repeats of gradients over 0.3 × 10²¹ V/m² that passed our other checks, our DFT code's and VASP's sizes differed by over a quarter at 17 of 48 sites of Ni, against 4% of the sites of most other elements.", "At Ni1, Ni2, Te1, Te2 and Te3, a coarser mesh of k-points may change the gradient by up to a quarter, or by 0.04 × 10²¹ V/m² where it is small."]}, "run_times": {"this_property": ["Our DFT code, r²SCAN+rVV10 single point with electric field gradients (12 atoms, 640 k-points): 1.7 min on 16 vCPUs (Intel Xeon).", "Our DFT code, r²SCAN+rVV10 single point with electric field gradients on a coarser k-mesh as a check (12 atoms, 336 k-points): 2.5 min on 4 vCPUs (Intel Xeon).", "Our DFT code, r²SCAN+rVV10 single point (12 atoms, 336 k-points): 31 s on 16 vCPUs (AMD EPYC).", "Together these used 45 vCPU-minutes."]}}